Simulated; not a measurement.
{"formula": "Li4Al3Si3O12Cl", "space_group": "P-43n", "property": "second-order optical susceptibility", "method": {"name": "r²SCAN perturbation theory to third order, for the electrons at low frequency with the ions held", "program": "The DFT code, with our own scripts for the figures over directions", "known_error": "In our tests on 17 crystals with gaps over 1.5 eV in r²SCAN, a main entry was typically 15% from the one measured with infrared light and at worst 3 times it, in NaNO₂, and small entries were far rougher."}, "notes": ["The response has local fields but no excitons, and keeps r²SCAN's own gap, which is about 6.0 eV on its k-mesh, though a mesh can miss the band edges.", "d is half of χ⁽²⁾, in Voigt's notation with x, y and z along a, b and c. Symmetry, and Kleinman's at low frequency, gives the entries that aren't listed, and all change sign in the inverted crystal.", "A powder's d is Kurtz and Perry's root mean square over orientations, which ignores phase matching. The largest d is a size, without its sign.", "Miller's ratio is the powder's d over the cube of the mean linear susceptibility.", "A direction in square brackets is a lattice vector's.", "The remaining notes are on the crystal's structure and ground state.", "The gap in r²SCAN is typically 20 to 30% too narrow, by our tests."], "structure": {"cell": {"a": 8.425}, "sites": [["Li", "8e", 0.1743, 0.1743, 0.1743], ["Al", "6c", 0.25, 0.5, 0], ["Si", "6d", 0.25, 0, 0.5], ["O", "24i", 0.0927, 0.3683, 0.6433], ["Cl", "2a", 0, 0, 0]], "relaxed_in": "r²SCAN", "starting_structure": "a calculated one from the Materials Project"}, "values": {"powder_d_pm_per_V": 0.18, "largest_d_with_pump_and_harmonic_polarised_alike_pm_per_V": 0.24, "light_polarised_for_that_d": "along [111]", "d_pm_per_V": {"d14": 0.21}, "refractive_index": 1.537, "miller_ratio_pm_per_V": 0.07}, "ground_state": {"method": "r²SCAN", "program": "dft", "energy_above_hull_meV_per_atom": 5, "magnetic_order": "none"}, "run_times": {"this_property": ["r²SCAN DFPT Raman tensors and χ⁽²⁾ with their ground state (46 atoms, 2×2×2 k-mesh, 3×3×3 k-mesh for the density and further k-points of its own for the field's response): 85 s on 16 vCPUs (Intel Xeon)."]}}